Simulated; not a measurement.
{"formula": "SrCa4Te5", "space_group": "I4/mmm", "property": "electric field gradients and quadrupole couplings", "method": {"name": "r²SCAN+rVV10", "program": "dft", "known_error": "In our tests on 74 crystals, 83 quadrupole couplings of various elements lay typically 10% from the measured ones, and within 25% four times in five, though small ones can be far off."}, "notes": ["The gradients are for atoms at rest. Vzz is the tensor's principal value of largest size. A coupling is the size of eQVzz/h, for the isotope's tabulated quadrupole moment Q (Stone, IAEA, INDC(NDS)-0833, 2021). A site's number counts its element's sites in the structure's order.", "Spin–orbit coupling is left out, which can move the gradients at and beside Te. In our tests it moved some heavy elements' by next to nothing, and Bi's in Bi₂Se₃ by over half.", "The remaining notes are on the crystal's structure and ground state.", "The gap in r²SCAN+rVV10 is typically 20 to 30% too narrow, by our tests.", "With spin–orbit coupling a gap in r²SCAN+rVV10 is usually too narrow, so it needn't be nearer the real one than the gap without."], "structure": {"cell": {"a": 4.542, "c": 32.041}, "sites": [["Sr", "2a", 0, 0, 0], ["Ca", "4e", 0, 0, 0.2011], ["Ca", "4e", 0, 0, 0.3987], ["Te", "2b", 0, 0, 0.5], ["Te", "4e", 0, 0, 0.1026], ["Te", "4e", 0, 0, 0.2997]], "relaxed_in": "r²SCAN+rVV10", "starting_structure": "a calculated one from the Alexandria database"}, "values": {"sites": {"Sr": {"Vzz_1e21_V_per_m2": 1.77, "asymmetry": 0.0, "isotope": "87Sr", "quadrupole_coupling_size_MHz": 13.1, "highest_NQR_line_MHz": 2.18}, "Ca1": {"Vzz_1e21_V_per_m2": -0.53, "asymmetry": 0.0, "Vzz_axis": "along c (towards a neighbouring Te)", "isotope": "43Ca", "quadrupole_coupling_size_MHz": 0.524, "highest_NQR_line_MHz": 0.112}, "Ca2": {"Vzz_1e21_V_per_m2": -0.017, "asymmetry": 0.0, "Vzz_axis": "along c (towards a neighbouring Te)", "isotope": "43Ca", "quadrupole_coupling_size_MHz": 0.017, "highest_NQR_line_MHz": 0.004}, "Te1": {"Vzz_1e21_V_per_m2": 8.15, "asymmetry": 0.0}, "Te2": {"Vzz_1e21_V_per_m2": -3.3, "asymmetry": 0.0}, "Te3": {"Vzz_1e21_V_per_m2": -0.99, "asymmetry": 0.0}}}, "ground_state": {"method": "r²SCAN+rVV10", "program": "dft", "energy_above_hull_meV_per_atom": 11, "magnetic_order": "none"}, "run_times": {"this_property": ["r²SCAN+rVV10 single point with electric field gradients (10 atoms, 128 k-points): 19 s on 4 vCPUs (AMD EPYC)."]}}